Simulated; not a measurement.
{"series": "Capture at the levels of B_C–Si_C in diamond", "what_changes": "the charge", "about": "These values are gathered from the members' own records, and the series may have further members that aren't given here. A pair of members is compared in the methods that have both. The methods disagree on it if two put it in opposite orders, each by more than any stated margin, and it's otherwise too close to tell if one is within that margin. Signs are counted likewise. A percentage is null where the mean size is within the margin. Agreement between methods doesn't show that they're right.", "quantities": [{"quantity": "the level above the valence band, in eV", "methods_and_checks": ["DFT, in supercells of 120 to 224 sites, with the screened hybrid HSE06, r²SCAN with 1/ε∞ of exact exchange (DD-r²SCAN), the middle-range hybrid HISS and plain r²SCAN. Each has its own band edges and its own curves, along the line between the two charges' minima. A small v is a vacancy. HSE06's levels passed their lab check, missing 55 measured ones, mostly in Si, Ge and GaN, by 0.13 eV on average (10% of the gap), while HISS's and r²SCAN's failed it. HSE06's differences within a host missed by 0.14 eV, nearly their own mean size, its only three in oxides were about 0.4 eV too shallow, and no gate oxide or silicon nitride was checked."], "members": [{"member": "(+1/0)", "note": "It's outside the gap in r²SCAN.", "HSE06": 0.32, "DD-r²SCAN": 0.37, "HISS": 0.46, "r²SCAN": -0.04}, {"member": "(0/-1)", "note": "Its own record has further notes.", "HSE06": 1.51, "DD-r²SCAN": 1.64, "HISS": 1.79, "r²SCAN": 1.09}], "agreement": {"margin": 0.03, "all methods": {"on_each_pair's_order": {"disagree": 0}}, "DD-r²SCAN against HSE06": {"on_each_member's_sign": {"agree": 2, "disagree": 0}, "on_each_pair's_order": {"disagree": 0}, "mean_difference": 0.09, "mean_absolute_difference_as_percent_of_the_mean_size": 9.8, "mean_absolute_difference_in_changes_between_members_as_percent_of_their_mean_size": 6.7}, "HISS against HSE06": {"on_each_member's_sign": {"agree": 2, "disagree": 0}, "on_each_pair's_order": {"disagree": 0}, "mean_difference": 0.21, "mean_absolute_difference_as_percent_of_the_mean_size": 23.0, "mean_absolute_difference_in_changes_between_members_as_percent_of_their_mean_size": 11.8}, "r²SCAN against HSE06": {"on_each_pair's_order": {"disagree": 0}, "mean_difference": -0.39, "mean_absolute_difference_as_percent_of_the_mean_size": 42.6, "mean_absolute_difference_in_changes_between_members_as_percent_of_their_mean_size": 5.0}}}, {"quantity": "the mean of the two charges' relaxation energies, in eV", "methods_and_checks": ["DFT, in supercells of 120 to 224 sites, with the screened hybrid HSE06, r²SCAN with 1/ε∞ of exact exchange (DD-r²SCAN), the middle-range hybrid HISS and plain r²SCAN. Each has its own band edges and its own curves, along the line between the two charges' minima. A small v is a vacancy. These missed their lab check: 20 in HSE06, mostly in GaN, were too large by 0.17 eV on average (53% of their mean), as an offset and not a factor, though changes within a host were good to 28%."], "members": [{"member": "(+1/0)", "HSE06": 0.42, "DD-r²SCAN": 0.4, "HISS": 0.53, "r²SCAN": 0.26}, {"member": "(0/-1)", "note": "Its own record has further notes.", "HSE06": 0.37, "DD-r²SCAN": 0.38, "HISS": 0.41, "r²SCAN": 0.32}], "agreement": {"margin": 0.03, "all methods": {"on_each_member's_sign": {"agree": 2, "disagree": 0}, "on_each_pair's_order": {"agree": 0}}, "DD-r²SCAN against HSE06": {"on_each_member's_sign": {"agree": 2, "disagree": 0}, "on_each_pair's_order": {"agree": 0, "disagree": 0}, "mean_difference": -0.005, "mean_absolute_difference_as_percent_of_the_mean_size": 3.8, "mean_absolute_difference_in_changes_between_members_as_percent_of_their_mean_size": 60.0}, "HISS against HSE06": {"on_each_member's_sign": {"agree": 2, "disagree": 0}, "on_each_pair's_order": {"disagree": 0}, "mean_difference": 0.075, "mean_absolute_difference_as_percent_of_the_mean_size": 19.0, "mean_absolute_difference_in_changes_between_members_as_percent_of_their_mean_size": 140.0}, "r²SCAN against HSE06": {"on_each_member's_sign": {"agree": 2, "disagree": 0}, "on_each_pair's_order": {"agree": 0}, "mean_difference": -0.105, "mean_absolute_difference_as_percent_of_the_mean_size": 26.6, "mean_absolute_difference_in_changes_between_members_as_percent_of_their_mean_size": 220.0}}}, {"quantity": "the classical barrier to capturing a hole, in eV, where the level is in the gap and the curves give one under 2.5", "methods_and_checks": ["DFT, in supercells of 120 to 224 sites, with the screened hybrid HSE06, r²SCAN with 1/ε∞ of exact exchange (DD-r²SCAN), the middle-range hybrid HISS and plain r²SCAN. Each has its own band edges and its own curves, along the line between the two charges' minima. A small v is a vacancy. These missed their lab check: half of 16 in HSE06 were 0.12 to 2.3 eV where the measured activation energy is under 0.09, so a high one doesn't show that the real capture is slow."], "members": [{"member": "(+1/0)", "HSE06": 0.0, "DD-r²SCAN": 0.0, "HISS": 0.0}, {"member": "(0/-1)", "note": "Its own record has further notes. HSE06's, DD-r²SCAN's, HISS's and r²SCAN's rest on an extended curve."}]}]}